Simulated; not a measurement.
{"formula": "Tl2NpTe2O8", "space_group": "P-1", "property": "relaxed structure and formation energy", "method": {"name": "r²SCAN+U (U = 1 eV on Np)", "program": "dft", "known_error": "On 18 oxides and halides of Np and Pu in our tests, each left out of the fit of its elements' energies, it missed measured formation enthalpies by 0.04 eV per atom on average, but, partly against estimated enthalpies, it put some halides 0.05 to 0.27 too low."}, "notes": ["A learned potential took the relaxation's first steps, and DFT finished it. No distortion of lower symmetry was looked for, except any that an order of spins or orbitals brings, so the crystal may be unstable against one.", "The values with spin–orbit coupling rest on a further run, with no atom moved and the spins started along c. All the others leave it out.", "The hull is built from a list of measured and predicted phases of these elements, in the same method. Most of those were relaxed by a learned potential and then loosely by DFT, which in a few left the potential's cell as it was.", "The energies of the metals with a U, and of O₂, F₂ and Cl₂, each have a shift that is fitted to measured formation enthalpies.", "A label such as Tl1 counts that element's sites, in the structure's order.", "The formation energy is relative to hcp Tl, Np's fitted energy, trigonal Te and O₂'s fitted energy.", "Our list of phases has no other structure of this formula, so none was compared.", "The moments on neptunium are the spins alone, without the orbital moment, which opposes the spin and is usually as large or larger. The real moments on neptunium, and their order, may be quite different, or they may vanish.", "Neptunium has no stable isotope, so this crystal is radioactive.", "The formation energy isn't corrected for spin–orbit coupling.", "In our tests on NpO₂ and PuO₂, the gap in r²SCAN+U was 0.9 to 1.4 eV too narrow (against the measured gaps in McCleskey et al., J. Appl. Phys. 113, 013515, 2013).", "With spin–orbit coupling a gap in r²SCAN+U is usually too narrow, so it needn't be nearer the real one than the gap without.", "r²SCAN+U can choose the wrong magnetic order, or give one to a crystal that really has none."], "caution": "Some of these results are doubtful; see the notes after them.", "values": {"formation_energy_eV_per_atom": -1.688, "energy_above_hull_meV_per_atom": 14, "band_gap_eV": 1.72, "gap_is_direct": true, "least_direct_gap_eV": 1.72, "density_g_per_cm3": 7.04, "volume_Å3_per_atom": 18.68, "magnetic_order": "antiferromagnetic", "kind_of_order_is_decided_in_this_method": true, "net_moment_μB_per_formula_unit": 0.0, "band_gap_with_spin_orbit_eV": 1.45, "dimensions_of_bonding": 3, "is_polar": false, "nearest_neighbours_Å": {"Np–O": 1.79, "Te–O": 1.86, "Tl–O": 2.5}, "neighbours": {"Tl1": "7 O (1 at 2.62 and 6 at 2.94 to 3.13 Å) [1 more O at 3.28 Å]", "Tl2": "3 O (1 at 2.50, 1 at 2.56 and 1 at 2.69 Å) [TlO₃, with angles of 64, 74 and 81°]", "Np": "7 O (2 at 1.79 to 1.80 and 5 at 2.25 to 2.59 Å, the nearest two 179° apart) [distorted NpO₇ pentagonal bipyramid]", "Te1": "3 O (1 at 1.86, 1 at 1.87 and 1 at 1.90 Å) [TeO₃ trigonal pyramid]", "Te2": "4 O (2 at 1.89, 1 at 1.97 and 1 at 2.28 Å)", "O1": "1 Np at 1.80 Å and 1 Tl at 2.94 Å", "O2 and O7": "1 Te at 1.87 to 1.90 Å and 1 Np at 2.25 to 2.34 Å", "O3": "1 Te at 1.97 Å, 2 Np at 2.28 and 2.59 Å and 1 Tl at 3.01 Å", "O4": "1 Te at 1.89 Å, 1 Np at 2.40 Å and 2 Tl at 2.50 and 3.11 Å", "O5": "1 Np at 1.79 Å and 2 Tl at 3.01 and 3.13 Å", "O6": "1 Te at 1.86 Å and 2 Tl at 2.56 and 2.62 Å", "O8": "2 Te at 1.89 and 2.28 Å (102° apart) and 2 Tl at 2.69 and 3.09 Å"}, "shortest_distances_of_other_pairs_Å": {"Tl–Tl": 3.6, "Tl–Np": 3.99}, "lowest_mixture_of_other_formulas": [{"formula": "Tl2TeO4", "space_group": "C2/c", "share_of_atoms": 0.538, "formation_energy_eV_per_atom": -1.092, "structure_is_from": "our own calculations"}, {"formula": "Np(TeO3)2", "space_group": "P2_1/c", "share_of_atoms": 0.346, "formation_energy_eV_per_atom": -1.997, "structure_is_by_analogy": true}, {"formula": "NpO2", "space_group": "Fm-3m", "share_of_atoms": 0.115, "formation_energy_eV_per_atom": -3.662, "structure_is_from": "the Materials Project"}], "energy_above_that_mixture_meV_per_atom": 14}, "structure": {"cell": {"a": 7.529, "b": 7.957, "c": 9.084, "alpha": 92.83, "beta": 107.94, "gamma": 108.1}, "sites": [["Tl", "2i", 0.037, 0.418, 0.1844], ["Tl", "2i", 0.2865, 0.4304, 0.5978], ["Np", "2i", 0.1203, 0.9412, 0.2154], ["Te", "2i", 0.3334, 0.9067, 0.6301], ["Te", "2i", 0.3868, 0.2863, 0.9837], ["O", "2i", 0.0168, 0.0776, 0.3027], ["O", "2i", 0.1657, 0.7864, 0.4291], ["O", "2i", 0.1682, 0.1436, 0.05], ["O", "2i", 0.1764, 0.3044, 0.814], ["O", "2i", 0.2269, 0.8086, 0.1286], ["O", "2i", 0.2795, 0.7144, 0.737], ["O", "2i", 0.4243, 0.1124, 0.3784], ["O", "2i", 0.4314, 0.4958, 0.1175]], "relaxed_in": "r²SCAN+U (U = 1 eV on Np)", "before_relaxation": {"source": "a guess, made by putting other elements into another crystal's structure, and relaxing or resizing it with learned potentials", "space_group": "P-1", "cell": {"a": 7.483, "b": 8.055, "c": 9.072, "alpha": 92.8, "beta": 107.75, "gamma": 107.7}, "sites": [["Tl", "2i", 0.0248, 0.4048, 0.1759], ["Tl", "2i", 0.2909, 0.4326, 0.6004], ["Np", "2i", 0.1196, 0.9411, 0.2159], ["Te", "2i", 0.3327, 0.9085, 0.6288], ["Te", "2i", 0.3879, 0.2863, 0.9862], ["O", "2i", 0.0117, 0.0784, 0.3019], ["O", "2i", 0.1664, 0.7897, 0.4288], ["O", "2i", 0.1712, 0.1393, 0.0497], ["O", "2i", 0.1766, 0.3032, 0.8166], ["O", "2i", 0.2264, 0.808, 0.1257], ["O", "2i", 0.2841, 0.7177, 0.7361], ["O", "2i", 0.4221, 0.1085, 0.3794], ["O", "2i", 0.4303, 0.4917, 0.1188]]}}, "notes_on_the_results": {"notes": ["The lowest orders that were compared lie within 1 meV per magnetic atom of each other, so in this method the crystal would order only below about 10 K, if at all, unless other pairs of spins couple more strongly.", "Through its 7 O, Tl1 shares edges with 2 Tl, 3 Np and 1 Te, and corners with 1 Tl and 3 Te. Through its 3 O, Tl2 shares edges with 1 Tl and 1 Te, and corners with 1 Tl (Tl–O–Tl 105°), 1 Np and 2 Te. Through its 7 O, Np shares edges with 3 Tl, 1 Np and 1 Te, and corners with 1 Tl and 3 Te. Through its 3 O, Te1 shares corners with 2 Tl and 2 Np. Through its 4 O, Te2 shares edges with 2 Tl, 1 Np and 1 Te, and corners with 3 Tl and 1 Np.", "Occupations of the f shells' natural orbitals, out of 1 for each spin, with U = 1 eV on Np: Np, majority 1.00, 0.61, 0.27 × 2, 0.15, 0.10, 0.05 and minority 0.56, 0.23 × 2, 0.12, 0.08, 0.05, 0.01. These 5f orbitals are found without spin–orbit coupling, which would mix them, so the real states are combinations of them.", "The electrons with a U may settle in several states, and this is the lowest that a search found in this cell.", "The band gap is direct, at a point near k = (0.37, −0.06, 0.06). The conduction bands are as low at Γ, to within 0.01 eV. Here k is in the reciprocal axes of the conventional cell."]}, "run_times": {"relaxation_and_ground_state": ["The learned potential PET-OMat, first guess at the structure, which DFT may not use (26 atoms): 17 s on 4 vCPUs (AMD EPYC).", "r²SCAN+U single point, 27 runs: from 12 s (26 atoms, 24 k-points, spin-polarised, light settings) to 2.4 min (26 atoms, 18 k-points, spin-polarised) on 16 vCPUs, summing to 20 min.", "r²SCAN+U search for the lowest filling of the orbitals, 2 runs (26 atoms, 8 k-points, spin-polarised, light settings): 90 s to 2.1 min each on 4 vCPUs (Intel Xeon).", "r²SCAN+U relaxation, 3 runs (26 atoms, spin-polarised): from 5.4 min (80 k-points, 2 steps) to 10 min (18 k-points, 18 steps) on 16 vCPUs (Intel Xeon), summing to 23 min.", "r²SCAN+U single point with band energies, 4 runs (26 atoms, spin-polarised): from 97 s (12 k-points, bands at 16 k-points) to 4.8 min (80 k-points, bands at 33 k-points) on 16 vCPUs, summing to 13 min.", "r²SCAN+U+SOC single point with band energies (26 atoms, 12 k-points, bands at 16 k-points): 3.0 min on 16 vCPUs (AMD EPYC).", "r²SCAN+U+SOC single point with band energies (26 atoms, 12 k-points, with a search for the band edges over many further k-points): 80 min on 32 vCPUs (Intel Xeon).", "Together these used 59 vCPU-hours."]}}